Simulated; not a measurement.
{"formula": "SrCa4P8", "space_group": "C2/m", "property": "point defect", "of": {"defect": "Sr vacancy"}, "method": {"name": "r²SCAN supercell at one k-point, searched from several starting structures in PBEsol, corrected for its size, and set against HSE06's band edges", "program": "VASP 6.6.1, with our DFT code for the band edges and the permittivity, and pydefect 0.10.1 for the correction"}, "notes": ["Charges from +2 to −2 were calculated, in a supercell of 52 atoms whose images lie 11.0 Å apart. There, at one mean-value k-point, away from Γ, VASP relaxed eleven defect structures with PBEsol, and then, with r²SCAN, the best at each charge that the defect held. A relaxation stops, often at its first step in the second functional, once it is predicted to gain under 4 meV more in the first or 8 meV in the second, and that gain is counted. One that runs out of steps may have up to 50 meV left. The size correction (after Kumagai and Oba) uses a static permittivity of 14.0 to 15.9 by axis.", "Each charge's spin was chosen at a k-point that splits degenerate levels, and in PBEsol unless another came close there, so a higher one may be the true one.", "The remaining notes are on the crystal's structure and ground state.", "The gap in r²SCAN is typically 20 to 30% too narrow, by our tests."], "caution": "Some of these results are doubtful; see the notes after them.", "values": {"host_band_gap_eV": 1.87, "stable_charges": null, "transition_levels": [{"charges": "-1/-2", "above_valence_band_eV": null, "below_conduction_band_eV": null}], "formation_energy_with_fermi_level_at_valence_band_top_eV": {"-1": null, "-2": 4.01}, "formation_energy_with_fermi_level_in_mid_gap_eV": 2.14, "growth_for_these_energies": {"favours_the_defect": "most", "chemical_potentials_from_elements_at_0_K_eV": {"Sr": -2.3}, "in_equilibrium_with": ["the phases into which the crystal would decompose, in its place", "solid SrP₂ from the Materials Project", "solid Sr₃P₄ from the Materials Project"]}}, "structure": {"cell": {"a": 6.993, "b": 11.929, "c": 7.545, "beta": 107.18}, "sites": [["Sr", "2a", 0, 0, 0], ["Ca", "4g", 0, 0.3262, 0], ["Ca", "4h", 0, 0.1645, 0.5], ["P", "4i", 0.2805, 0, 0.7425], ["P", "4i", 0.4486, 0, 0.3386], ["P", "8j", 0.2221, 0.3453, 0.7332]], "relaxed_in": "r²SCAN", "starting_structure": "a calculated one, made by putting other elements into a structure from the Materials Project or the Crystallography Open Database and relaxing it with the learned potential PET-OMat"}, "ground_state": {"method": "r²SCAN", "program": "our DFT code", "energy_above_hull_meV_per_atom": 7, "magnetic_order": "none"}, "notes_on_the_results": {"notes": ["Aligned by the mean electrostatic potential, HSE06's valence-band top lies 0.32 eV below r²SCAN's, and its conduction-band bottom 0.15 eV above r²SCAN's, whose gap is 1.40 eV with the supercell's settings. Unless it is said below, a deep level stays put while those edges move, so its depth changes by that edge's shift.", "The level (−1/−2) isn't settled: at a charge of −1, its hole might trap itself in so polar a crystal, and no distortion that would trap it was calculated. At a charge of 0 the hole has a wide orbital made of the band's own states, so that hole's energy is counted from the valence-band top, and moves with it from r²SCAN to HSE06.", "At a charge of 0, with two unpaired electrons and 70% of the atoms' spin on four P, its 8 nearest P (at first 2.99 to 3.41 Å away) move about 0.05 Å inwards. At a charge of −2, its 8 nearest P (at first 2.99 to 3.41 Å away) move by under 0.05 Å on average.", "These energies put the crystal 7 meV per atom above its competing phases of other formulas, which is within the functional's error, so it is taken as level with them, which narrows the chemical potentials' range or fixes them.", "These further numbers aren't settled. A state at a charge of −1 isn't counted, since a carrier might trap itself more deeply. If it is counted, then by r²SCAN's own states, at +2, 0, −1 and −2, (0/−1) lies 0.12 eV above the valence-band top, and (−1/−2) lies 0.72 eV above the valence-band top. A carrier in a wide orbital is counted from its band edge there, and moves with it from r²SCAN to HSE06. The energy of so spread a hole depends on the cell. At its one k-point, the perfect crystal's highest filled level lies 0.27 eV below the valence-band top.", "A separate search, for the crystal's doping limits, found this defect lower, with a formation energy at the valence-band top of 3.29 eV at a charge of −1. So which charges are stable isn't settled, nor is any level or energy that this undercuts. Two or more of the vacancy's holes can bond the anions around it in many ways, and the search began from few of those. In our tests on cations' vacancies a wider one lowered some states by over 1 eV, and changed the stable charges of 25 of 38, mostly by adding a positive one low in the gap. So at the charges that hold that many holes the energy may be too high, and a stable charge or a level may be missing or wrong. Whether a charge more positive than −1 is stable isn't known, since that turns on an energy that this method can't give.", "These numbers aren't settled, and are only for information. The charges that came out stable are 0 and −2. With the Fermi level at the valence-band top, the formation energy came out at 4.36 eV at a charge of +2, 3.18 eV at 0 and 3.85 eV or less at −1. A bound isn't a run's energy, but that of the next charge with a weakly bound carrier added. Counted from the valence-band top, the runs put the level (0/−2) at 0.42 eV."], "on_the_method": {"known_error": "This sort of defect wasn't checked systematically, but donors' levels deeper than 0.1 eV were 0.4 eV from measured ones on average, and anion vacancies' 0.6 eV; formation energies were 0.5 eV off for Schottky and Frenkel pairs, nearly all in halides, and a like calculation of neutral oxygen vacancies was 0.8 eV off."}}, "run_times": {"this_property": ["Our DFT code, r²SCAN single point (13 atoms, 32 k-points): 6 s on 4 vCPUs (AMD EPYC).", "Our DFT code, HSE06 single point with band energies (13 atoms, 63 k-points, bands at 6 k-points): 4.2 min on 16 vCPUs (AMD EPYC).", "Our DFT code, r²SCAN single point with band energies (13 atoms, 63 k-points, bands at 4 k-points): 9 s on 4 vCPUs (AMD EPYC).", "Our DFT code, r²SCAN DFPT Γ-point phonons, permittivity and Born charges with their ground state (13 atoms, 84 k-points, further k-points of its own for the field's response): 66 s on 16 vCPUs (AMD EPYC).", "pydefect, finite-size charge corrections, 11 runs: 2 to 3 s each on 4 vCPUs (AMD EPYC), summing to 29 s.", "Its runs, timed or not, include those on the perfect crystal, and any on an element, but not those behind its hull of competing phases."]}}